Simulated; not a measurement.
{"formula": "C2H6BF4N5", "space_group": "P-1", "property": "orbital make-up of the electronic states", "method": {"name": "r²SCAN+rVV10, with Löwdin's projections of the states", "program": "our DFT code", "known_error": "In our tests on 61 crystals, our DFT code and VASP agreed within 0.05 eV on a centre and 1 point on a share nine times in ten, but another choice of orbitals often changes a share by 10 to 60% of itself, and typically moves a centre by 0.1 eV, or by 0.3 for an early metal's d and 0.7 for a metal's p."}, "notes": ["Our DFT code projects the states on free atoms' orbitals, made orthogonal by Löwdin's method, and our own script averages over energy, so counts and shares are approximate.", "A shell's centre is the mean energy of the middle 80% of its filled states, over all its element's atoms, and its marks are the means around their 10% and 90% points. Its count includes its share of the bonds, so a formally empty shell has one too.", "Energies are from the valence-band top, and states are counted down to −12 eV. A shell may have gaps between its marks, so its centre is a mean and needn't be a level. Weight in a distant band can pull a mark far out, and the centre too.", "The shares of the highest filled and the lowest empty state are means over any states that are degenerate with them. Those within 0.3 eV can differ, since a flatter band nearby can outweigh that state.", "The rest of the states lies in shells that aren't named, such as most elements' outer s, or in no orbital, as between the atoms.", "The remaining notes are on the crystal's structure and ground state.", "In a crystal of molecules, the gap in r²SCAN+rVV10 was typically 35 to 45% narrower than by G₀W₀ in our tests."], "caution": "Some of these results are doubtful; see the notes after them.", "values": {"filled_shells": {"C 2p": {"electrons_per_atom": 1.9, "centre_eV": -7.1, "lower_mark_eV": -10.8, "upper_mark_eV": -3.2}, "H 1s": {"electrons_per_atom": 0.4, "centre_eV": -8.43, "lower_mark_eV": -10.7, "upper_mark_eV": -6.8}, "B 2p": {"electrons_per_atom": 0.8, "centre_eV": -7.7, "lower_mark_eV": -8.3, "upper_mark_eV": -6.8}, "N 2p": {"electrons_per_atom": 3.6, "centre_eV": -5.83, "lower_mark_eV": -10.3, "upper_mark_eV": -1.1}, "F 2p": {"electrons_per_atom": 5.6, "centre_eV": -5.51, "lower_mark_eV": -8.4, "upper_mark_eV": -4.0}}, "shares_within_0.3_eV_of_the_valence_band_top_percent": {"N 2p": 88, "C 2p": 9, "the rest": 2}, "shares_within_0.3_eV_of_the_conduction_band_bottom_percent": {"N 2p": 45, "C 2p": 43, "H 1s": 1, "the rest": 10}, "shares_of_the_highest_filled_state_percent": {"N 2p": 89, "C 2p": 9, "the rest": 2}, "shares_of_the_lowest_empty_state_percent": {"N 2p": 49, "C 2p": 40, "H 1s": 1, "B 2p": 1, "the rest": 10}}, "structure": {"cell": {"a": 5.122, "b": 7.388, "c": 8.864, "alpha": 104.73, "beta": 83.32, "gamma": 96.2}, "sites": [["C", "2i", 0.002, 0.3926, 0.1866], ["C", "2i", 0.2149, 0.5651, 0.382], ["H", "2i", 0.0781, 0.3232, 0.7139], ["H", "2i", 0.1894, 0.8014, 0.9737], ["H", "2i", 0.2026, 0.1572, 0.1831], ["H", "2i", 0.2463, 0.8422, 0.4914], ["H", "2i", 0.2943, 0.5777, 0.9334], ["H", "2i", 0.4373, 0.7005, 0.5546], ["B", "2i", 0.383, 0.131, 0.8102], ["N", "2i", 0.0264, 0.5662, 0.2837], ["N", "2i", 0.1546, 0.6621, 0.9288], ["N", "2i", 0.1731, 0.2945, 0.2263], ["N", "2i", 0.2788, 0.7127, 0.4986], ["N", "2i", 0.3086, 0.3995, 0.3501], ["F", "2i", 0.2355, 0.0459, 0.9205], ["F", "2i", 0.2382, 0.1076, 0.68], ["F", "2i", 0.3767, 0.9492, 0.2363], ["F", "2i", 0.4287, 0.3244, 0.8772]], "relaxed_in": "r²SCAN+rVV10", "starting_structure": "a calculated one from the Materials Project"}, "ground_state": {"method": "r²SCAN+rVV10", "program": "our DFT code", "energy_above_hull_meV_per_atom": 81, "magnetic_order": "none"}, "notes_on_the_results": {"notes": ["What a shell has below the lowest energy that is counted, as in the 2s bands of N, O and F, is left out, so its count can be short. That limit may run through a band here, so the marks and centres of C 2p, H 1s and N 2p may depend on it."]}, "run_times": {"this_property": ["Our DFT code, r²SCAN+rVV10 single point with density of states (36 atoms, 60 k-points, 616-point k-mesh for the density of states): 2.1 min on 16 vCPUs (Intel Xeon)."]}}